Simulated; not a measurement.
{"formula": "Ba2AmMoO6", "space_group": "C2/m", "property": "Bader charges", "method": {"name": "r²SCAN+U (U = 2.7 eV on Mo), with Bader's analysis of the density", "program": "our DFT code", "known_error": "In our tests on over 100 crystals, our DFT code's and VASP's mean charges of an element differed by 0.01 e in the median, and by about 0.3 e at most, in perchlorates, where our DFT code's match a calculation with all the electrons."}, "notes": ["A Bader charge is not an oxidation state: in a salt it's usually smaller, and in an alloy it also counts how the atoms share the space.", "Our own script averages the atoms' charges, and gives any maximum of the density on a bond between two like atoms of a non-metal or metalloid to those atoms.", "Electrons between the atoms, as in an electride, count as an atom's unless the density has a maximum there.", "The values leave out spin–orbit coupling.", "The remaining notes are on the crystal's structure and ground state.", "The crystal's structure is within 0.1 Å of space group I4/m.", "Nearly all the compounds of Am from which the hull is built are copies of like elements' compounds, so a missing competing phase is likelier than usual.", "A partly filled 5f shell has several states in r²SCAN, and a calculation can end in one that is up to 0.1 eV per atom above the lowest, with another gap and another ranking of the magnetic orders. In our tests against measurement, r²SCAN bound trivalent americium too weakly, by about 0.8 eV for each Am atom, and tetravalent by 0.4. So it can make americium divalent where it really isn't.", "The ground state's moments on americium are the spins alone, without the orbital moments that spin–orbit coupling brings. In trivalent americium, the usual kind, the orbital moment cancels the spin, so americium may really have no moment.", "r²SCAN puts the filled 5f levels of americium too high and the empty ones too low, which can close a gap.", "The ground state's two gaps alone don't show whether spin–orbit coupling has inverted the bands.", "r²SCAN+U can choose the wrong magnetic order, or give one to a crystal that really has none."], "caution": "The crystal's structure or ground state is in some doubt; see the notes after the results.", "structure": {"cell": {"a": 8.427, "b": 8.654, "c": 5.953, "beta": 134.91}, "sites": [["Ba", "4g", 0, 0.2485, 0], ["Am", "2c", 0, 0, 0.5], ["Mo", "2d", 0, 0.5, 0.5], ["O", "4h", 0, 0.2649, 0.5], ["O", "4i", 0.2256, 0, 0.0251], ["O", "4i", 0.3094, 0, 0.5704]], "relaxed_in": "r²SCAN+U (U = 2.7 eV on Mo)", "starting_structure": "a guess, made by putting other elements into another crystal's structure, with its cell estimated from like compounds, by learned potentials and a fit to DFT's volumes"}, "values": {"mean_charges_e": {"Ba": 1.58, "Am": 2.09, "Mo": 2.57, "O": -1.3}, "mean_basin_volumes_Å3": {"Ba": 23.1, "Am": 16.3, "Mo": 9.5, "O": 13.6}}, "ground_state": {"method": "r²SCAN+U", "program": "our DFT code", "energy_above_hull_meV_per_atom": 11, "magnetic_order": "antiferromagnetic"}, "notes_on_the_results": {"notes": ["The remaining notes are on the crystal's structure and ground state.", "The crystal's relaxation began in space group P-1 with 10 atoms in the primitive cell, and ended within 0.03 Å of the higher symmetry of space group C2/m.", "The crystal comes out as a metal with its U, which suits insulators: a U favours moments, and an order of charges or orbitals that would open a gap can be missed."]}, "run_times": {"this_property": ["Our DFT code, r²SCAN+U single point with Bader charges (20 atoms, 320 k-points, spin-polarised): 4.7 min on 16 vCPUs (Intel Xeon)."]}}